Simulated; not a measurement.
{"material": "amorphous SiO₂/largely crystalline HfO₂ with an oxide layer of 50% Na and 50% Ti", "family": "dipole layers between amorphous silica and largely crystalline hafnia", "design": {"dopant": "Ti", "codopant": "Na", "share": 50}, "added_cations_1e14_per_cm2": {"Na": 3.63, "Ti": 3.63}, "method": "Learned potentials made this structure. NEP89 quenched the two films, and PET-MAD relaxed them, and then, with every mass set to 25 u, melted the middle of the stack at 5000 K, held it at 3200 K for 4.5 ps, cooled it to 1400 K in 9 ps and then to 100 K, and relaxed it. r²SCAN at 500 eV (PAW, Γ point, dipole correction) then relaxed it for up to 12 steps, towards 0.12 eV/Å. Atoms tagged 0 stayed where the potentials put them, and those tagged 2 moved as one body. The undoped stacks' and crystalline oxides' values were calculated beforehand in the DFT code, with the same PAW files. A threshold shift is the vacuum step of a blank, which is the same stack with a layer of HfO₂, less this stack's.", "check_against_measurements": "This method missed its check: for six elements, differences between mean shifts were 0.32 V off, where 0.25 was allowed and predicting no change gives 0.44. That supports a large change's direction, and not its size. The other quantities are unchecked. No measured shift was compared for Na. Measured with Ti alone, in other stacks: about +0.25 V for 1 nm of its oxide (Maeng et al., Applied Physics Letters 96, 082905, 2010).", "limits": "There is no silicon channel, gate metal or fixed charge, and the layer was put at the interface by hand. The potentials have no explicit long-range electrostatics. PET-MAD's energies favour large dipoles more than r²SCAN's do, so it probably exaggerates differences between layers. The slab's free faces can set its gap. The melt's height is fixed by an assumed volume for each oxide, which the added thickness mostly repeats.", "note": "This is one small glass. Its step scatters from glass to glass by 0.6 to 1.2 V, depending on the layer, so only the mean of many is a prediction. A state's shares are as the DFT code divides it among the atoms, and another division would give other shares.", "zero_of_the_shifts": "The blank only adds HfO₂ to HfO₂, which should shift nothing, yet its vacuum step lies 0.26 ± 0.05 V from that of the stack with no layer, for an unknown cause. So the zero of these shifts is unsure by about that much, and those from the blank were mostly more negative than the measured ones.", "threshold_shift_of_all_cells_V": {"mean": -0.97, "standard_error": 0.075, "cells": 127, "mean_from_the_stack_with_no_layer": -0.704}, "r2SCAN": {"vacuum_step_hafnia_less_silica_eV": -0.352, "slab_gap_eV": 2.984, "highest_filled_state_shares": {"O": 0.94, "Si": 0.0, "Hf": 0.06, "Ti": 0.0, "Na": 0.0}, "lowest_empty_state_shares": {"O": 0.22, "Si": 0.01, "Hf": 0.02, "Ti": 0.74, "Na": 0.0}, "threshold_shift_V": -1.503, "largest_force_left_eV_per_angstrom": 0.117, "dopants": {"Na": {"effective_coordination_number": 4.3, "oxygen_bond_angstrom": 2.491, "share_of_its_oxygens_on_Si": 0.67, "share_of_its_oxygens_on_Hf": 0.39}, "Ti": {"effective_coordination_number": 4.06, "oxygen_bond_angstrom": 1.852, "share_of_its_oxygens_on_Si": 0.44, "share_of_its_oxygens_on_Hf": 0.56}}, "Si_O_Si_bridges": 44, "oxygens_on_one_Si": 9, "O_O_bonds": 0}, "structure_from_the_learned_potentials": {"cell_angstrom": [10.5, 10.5, 28.0], "elements": "O O O O O O O O O O Si O O Si O Si O Si Si Si O O Si O Si Si O O O O O O O O O Si Si Si Si O O O O Si Si Si Si O O O O O O Si O Si Si Si O Si Si O O O Si O O O O O O O Hf O O Hf O O O Hf Hf O Hf O Hf Hf Hf Hf O Hf O O Hf O O O Hf Hf Hf O O O O O O O O O O O O Hf Hf O Hf Hf O O O Hf O O Hf O O O O O Hf O O O O O O Hf O O Hf O O O O Hf Ti O Na Na Ti O O Na O O Ti O Na O O O Ti O", "tags": "000000101001100110010111001110000001011111110011010100101011101010111111111211222211112211212122112222211112221211221211111121212122122122112222111111111111111111", "positions_angstrom": [[5.554, 1.892, 6.175], [6.562, 4.452, 5.667], [10.26, 9.547, 7.613], [0.335, 1.472, 8.731], [4.855, 10.169, 7.54], [3.696, 0.195, 5.199], [9.06, 4.732, 11.831], [0.95, 10.071, 5.286], [9.19, 1.245, 16.712], [6.982, 8.707, 7.641], [5.445, 3.518, 6.47], [4.644, 8.345, 15.168], [4.96, 1.32, 11.347], [2.313, 3.588, 6.103], [0.058, 5.784, 7.878], [3.43, 7.058, 9.353], [9.114, 6.43, 16.63], [0.138, 5.9, 6.264], [1.889, 1.726, 8.335], [5.725, 9.019, 14.207], [4.656, 7.613, 8.445], [2.46, 5.904, 8.73], [10.243, 1.115, 12.904], [7.914, 3.786, 9.691], [2.177, 0.62, 5.659], [10.296, 10.442, 8.941], [6.87, 3.491, 12.376], [3.41, 9.989, 11.294], [8.538, 2.01, 11.252], [8.821, 9.131, 5.582], [3.919, 3.954, 6.012], [5.776, 3.847, 8.059], [0.394, 7.495, 5.914], [2.238, 0.575, 7.268], [6.264, 9.827, 5.399], [5.157, 10.139, 11.361], [7.304, 8.705, 6.027], [3.855, 2.359, 10.794], [0.953, 5.495, 9.228], [1.492, 8.554, 12.305], [8.788, 10.469, 9.579], [6.277, 5.628, 10.102], [3.93, 6.419, 10.77], [1.332, 3.521, 11.595], [7.601, 5.665, 6.11], [6.919, 4.729, 8.863], [8.308, 0.43, 11.068], [5.217, 8.99, 12.646], [7.612, 5.646, 7.732], [4.596, 3.774, 10.475], [9.173, 5.46, 5.663], [9.476, 10.396, 12.12], [2.057, 3.175, 7.651], [10.387, 9.056, 6.07], [0.817, 9.996, 10.144], [5.102, 0.3, 6.056], [4.997, 5.23, 11.06], [5.566, 8.991, 8.405], [1.107, 4.038, 10.047], [2.038, 9.238, 10.92], [8.071, 3.542, 11.296], [7.103, 7.134, 5.572], [6.163, 0.068, 14.507], [1.957, 2.213, 5.237], [10.271, 5.847, 11.935], [1.336, 4.87, 5.753], [5.548, 9.423, 9.93], [9.856, 7.057, 12.925], [2.805, 2.922, 11.946], [0.213, 6.351, 10.436], [2.959, 1.761, 9.572], [6.945, 10.339, 11.606], [4.947, 3.024, 17.353], [0.422, 2.256, 11.988], [8.323, 6.9, 19.171], [1.37, 7.282, 21.268], [6.297, 6.684, 16.909], [8.38, 4.411, 19.066], [8.37, 5.917, 22.744], [10.12, 4.617, 22.373], [4.873, 2.033, 21.272], [4.873, 5.914, 22.741], [9.945, 5.707, 18.576], [4.916, 4.455, 18.869], [1.574, 3.13, 17.481], [7.694, 10.468, 15.728], [6.618, 9.866, 22.37], [6.623, 4.621, 22.371], [0.544, 10.168, 16.818], [6.718, 0.191, 18.732], [6.619, 8.393, 20.979], [1.398, 4.667, 18.827], [1.37, 2.031, 21.273], [0.935, 7.159, 18.742], [1.369, 8.722, 22.794], [8.368, 0.664, 22.748], [4.86, 8.262, 17.312], [10.168, 0.234, 18.702], [10.118, 9.868, 22.372], [3.121, 3.143, 20.987], [10.121, 3.143, 20.985], [8.367, 8.723, 22.791], [4.874, 3.474, 22.798], [3.227, 9.538, 17.097], [1.458, 9.699, 19.0], [4.936, 7.01, 19.092], [3.23, 4.234, 17.063], [4.867, 0.664, 22.743], [10.12, 8.393, 20.981], [3.12, 8.394, 20.981], [3.263, 1.746, 17.169], [8.37, 7.281, 21.266], [3.235, 5.602, 18.637], [8.518, 9.74, 18.771], [4.869, 7.282, 21.267], [3.122, 4.617, 22.374], [1.286, 1.807, 18.998], [1.371, 5.913, 22.742], [0.891, 0.244, 13.751], [6.692, 5.634, 18.708], [9.353, 9.612, 14.851], [1.14, 2.328, 15.622], [1.58, 8.407, 17.27], [5.066, 5.338, 12.692], [8.371, 3.474, 22.798], [8.419, 1.727, 19.184], [10.118, 5.865, 20.786], [6.702, 1.484, 17.087], [8.37, 2.031, 21.273], [4.953, 1.759, 19.094], [1.37, 3.471, 22.801], [3.113, 0.616, 20.787], [10.09, 3.906, 17.162], [3.12, 5.866, 20.787], [10.116, 0.615, 20.788], [3.217, 0.371, 18.659], [4.87, 8.722, 22.794], [6.618, 0.616, 20.787], [8.321, 2.974, 17.639], [4.944, 9.687, 18.862], [1.367, 0.663, 22.746], [6.622, 5.866, 20.784], [6.623, 3.144, 20.984], [3.119, 9.869, 22.372], [0.26, 8.691, 13.793], [0.98, 4.849, 12.524], [3.291, 1.852, 14.616], [3.426, 7.399, 13.23], [0.12, 0.858, 15.477], [5.16, 3.281, 15.059], [6.689, 9.354, 16.993], [7.804, 8.154, 12.25], [2.411, 8.212, 9.728], [9.387, 1.764, 14.119], [7.637, 6.708, 15.681], [7.14, 8.157, 14.467], [9.873, 4.102, 14.736], [3.146, 7.023, 17.22], [7.412, 5.213, 14.628], [6.739, 4.095, 17.197], [6.067, 4.238, 13.855], [1.137, 8.072, 15.154]]}, "structure_after_r2SCAN": {"cell_angstrom": [10.5, 10.5, 28.0], "elements": "O O O O O O O O O O Si O O Si O Si O Si Si Si O O Si O Si Si O O O O O O O O O Si Si Si Si O O O O Si Si Si Si O O O O O O Si O Si Si Si O Si Si O O O Si O O O O O O O Hf O O Hf O O O Hf Hf O Hf O Hf Hf Hf Hf O Hf O O Hf O O O Hf Hf Hf O O O O O O O O O O O O Hf Hf O Hf Hf O O O Hf O O Hf O O O O O Hf O O O O O O Hf O O Hf O O O O Hf Ti O Na Na Ti O O Na O O Ti O Na O O O Ti O", "tags": "000000101001100110010111001110000001011111110011010100101011101010111111111211222211112211212122112222211112221211221211111121212122122122112222111111111111111111", "positions_angstrom": [[5.554, 1.892, 6.175], [6.562, 4.452, 5.667], [10.26, 9.547, 7.613], [0.335, 1.472, 8.731], [4.855, 10.169, 7.54], [3.696, 0.195, 5.199], [9.153, 4.758, 11.713], [0.95, 10.071, 5.286], [9.728, 1.354, 16.578], [6.982, 8.707, 7.641], [5.445, 3.518, 6.47], [5.04, 8.423, 14.996], [4.955, 1.376, 11.324], [2.313, 3.588, 6.103], [0.058, 5.784, 7.878], [3.424, 7.057, 9.323], [9.609, 6.57, 16.283], [0.138, 5.9, 6.264], [1.889, 1.726, 8.335], [6.048, 9.057, 13.942], [4.656, 7.613, 8.445], [2.482, 5.89, 8.686], [10.276, 1.064, 12.772], [7.964, 3.78, 9.605], [2.177, 0.62, 5.659], [10.296, 10.442, 8.941], [6.932, 3.564, 12.236], [3.415, 10.051, 11.157], [8.611, 2.038, 11.192], [8.821, 9.131, 5.582], [3.919, 3.954, 6.012], [5.776, 3.847, 8.059], [0.394, 7.495, 5.914], [2.238, 0.575, 7.268], [6.264, 9.827, 5.399], [5.153, 10.198, 11.289], [7.304, 8.705, 6.027], [3.866, 2.414, 10.764], [0.983, 5.499, 9.204], [1.59, 8.498, 12.202], [8.772, 10.482, 9.514], [6.317, 5.651, 10.088], [3.928, 6.444, 10.742], [1.358, 3.529, 11.566], [7.601, 5.665, 6.11], [6.919, 4.729, 8.863], [8.3, 0.477, 10.992], [5.216, 9.074, 12.529], [7.612, 5.646, 7.732], [4.592, 3.841, 10.48], [9.173, 5.46, 5.663], [9.449, 10.38, 12.02], [2.057, 3.175, 7.651], [10.387, 9.056, 6.07], [0.808, 9.988, 10.132], [5.102, 0.3, 6.056], [5.028, 5.296, 11.054], [5.566, 8.991, 8.405], [1.123, 4.046, 10.022], [2.075, 9.235, 10.84], [8.159, 3.573, 11.204], [7.103, 7.134, 5.572], [6.505, 0.107, 14.207], [1.957, 2.213, 5.237], [10.359, 5.861, 11.901], [1.336, 4.87, 5.753], [5.579, 9.428, 9.906], [9.96, 7.036, 12.928], [2.818, 2.926, 11.929], [0.295, 6.389, 10.415], [2.977, 1.801, 9.547], [6.926, 10.441, 11.497], [5.354, 3.208, 17.086], [0.41, 2.298, 11.955], [8.788, 7.054, 18.817], [1.821, 7.454, 20.932], [6.842, 6.877, 16.582], [8.853, 4.573, 18.746], [8.821, 6.088, 22.407], [10.571, 4.789, 22.036], [5.323, 2.205, 20.935], [5.323, 6.086, 22.404], [10.393, 5.852, 18.247], [5.318, 4.644, 18.559], [1.994, 3.255, 17.143], [8.051, 10.752, 15.383], [7.069, 10.038, 22.034], [7.074, 4.792, 22.034], [1.061, 10.258, 16.506], [7.182, 0.358, 18.41], [7.07, 8.565, 20.642], [1.81, 4.749, 18.513], [1.82, 2.203, 20.936], [1.514, 7.233, 18.512], [1.82, 8.894, 22.457], [8.819, 0.836, 22.411], [5.354, 8.422, 17.052], [10.6, 0.36, 18.402], [10.569, 10.04, 22.035], [3.572, 3.315, 20.65], [10.571, 3.315, 20.648], [8.818, 8.895, 22.454], [5.324, 3.645, 22.461], [3.684, 9.668, 16.824], [1.898, 9.821, 18.702], [5.41, 7.171, 18.765], [3.623, 4.388, 16.746], [5.318, 0.836, 22.406], [10.571, 8.565, 20.644], [3.571, 8.566, 20.644], [3.683, 1.891, 16.844], [8.82, 7.453, 20.929], [3.612, 5.756, 18.322], [8.949, 9.878, 18.526], [5.32, 7.454, 20.93], [3.572, 4.789, 22.037], [1.726, 1.933, 18.661], [1.822, 6.084, 22.405], [0.996, 0.229, 13.505], [7.135, 5.804, 18.38], [9.616, 9.523, 14.779], [1.52, 2.425, 15.259], [2.075, 8.508, 17.012], [5.209, 5.474, 12.658], [8.822, 3.646, 22.461], [8.822, 1.889, 18.872], [10.568, 6.036, 20.449], [7.198, 1.677, 16.728], [8.821, 2.203, 20.936], [5.407, 1.928, 18.754], [1.82, 3.643, 22.464], [3.564, 0.787, 20.45], [10.528, 4.055, 16.818], [3.571, 6.038, 20.45], [10.567, 0.787, 20.451], [3.648, 0.519, 18.342], [5.321, 8.894, 22.458], [7.068, 0.788, 20.45], [8.771, 3.144, 17.342], [5.404, 9.87, 18.572], [1.818, 0.835, 22.409], [7.073, 6.037, 20.447], [7.074, 3.316, 20.647], [3.57, 10.041, 22.035], [0.436, 8.643, 13.73], [1.04, 4.851, 12.506], [3.756, 1.881, 14.383], [3.524, 7.53, 13.418], [0.529, 0.937, 15.278], [5.499, 3.384, 14.88], [7.131, 9.557, 16.665], [7.922, 8.083, 11.779], [2.408, 8.234, 9.616], [9.446, 1.642, 14.059], [8.134, 6.87, 15.308], [7.395, 8.113, 13.963], [10.296, 4.18, 14.523], [3.623, 7.154, 16.902], [7.816, 5.278, 14.411], [7.161, 4.248, 16.933], [6.344, 4.423, 13.739], [1.526, 8.071, 14.968]]}, "run_times": ["melt and quench of 2 cells with the learned potential PET-MAD, 64 runs (162 atoms): 1,758 to 5,861 s each on 4 vCPUs (AMD EPYC, Intel Xeon).", "r²SCAN relaxation, 127 runs (162 atoms): 90 to 885 s each on 16 vCPUs (AMD EPYC, Intel Xeon).", "HSE06 single point, 4 runs (162 atoms): 445 to 780 s each on 16 vCPUs (AMD EPYC, Intel Xeon)."]}